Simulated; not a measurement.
{"formula": "CsAg5Cl8", "space_group": "P-1", "property": "electric field gradients and quadrupole couplings", "method": {"name": "r²SCAN+rVV10", "program": "dft", "known_error": "In our tests on 74 crystals, none a known magnet or with a U, 83 quadrupole couplings lay typically 10% from the measured ones, but small ones can be far off, and in four salts with nearly degenerate d orbitals Fe's Mössbauer splittings were mostly 1.6 to 3 times too large."}, "notes": ["The gradients are for atoms at rest. Vzz is the tensor's principal value of largest size. A coupling is the size of eQVzz/h, for the isotope's tabulated quadrupole moment Q (Stone, IAEA, INDC(NDS)-0833, 2021). A site's number counts its element's sites in the structure's order.", "The gradients are those of the magnetic state, whose order, uneven filling of the orbitals or slight distortion can give a site a gradient or an asymmetry that the structure's symmetry forbids. Where it makes a site's atoms differ, the largest is given. An NQR line leaves out the hyperfine field of that order, which would split it.", "The remaining notes are on the crystal's structure and ground state.", "r²SCAN+rVV10 can choose the wrong magnetic order, or give one to a crystal that really has none."], "caution": "The crystal's structure or ground state is in some doubt; see the notes after the results.", "structure": {"cell": {"a": 4.049, "b": 9.174, "c": 9.679, "alpha": 75.14, "beta": 77.9, "gamma": 85.89}, "sites": [["Cs", "1a", 0, 0, 0], ["Ag", "1e", 0.5, 0.5, 0], ["Ag", "2i", 0.1015, 0.4745, 0.6798], ["Ag", "2i", 0.2094, 0.8375, 0.5892], ["Cl", "2i", 0.1319, 0.673, 0.8451], ["Cl", "2i", 0.2918, 0.3354, 0.4778], ["Cl", "2i", 0.2936, -0.0011, 0.3281], ["Cl", "2i", 0.4542, 0.6803, 0.1587]], "relaxed_in": "r²SCAN+rVV10", "starting_structure": "a calculated one from the Alexandria database"}, "values": {"sites": {"Cs": {"Vzz_1e21_V_per_m2": 8.44, "asymmetry": 0.45, "isotope": "133Cs", "quadrupole_coupling_size_MHz": 0.7, "highest_NQR_line_MHz": 0.147}, "Ag1": {"Vzz_1e21_V_per_m2": 4.33, "asymmetry": 0.35}, "Ag2": {"Vzz_1e21_V_per_m2": -1.85, "asymmetry": 0.52}, "Ag3": {"Vzz_1e21_V_per_m2": -2.7, "asymmetry": 0.33}, "Cl1": {"Vzz_1e21_V_per_m2": 15.4, "asymmetry": 0.25, "Vzz_axis": "at 19° to its shortest bond (to Ag)", "isotope": "35Cl", "quadrupole_coupling_size_MHz": 30.5, "highest_NQR_line_MHz": 15.4}, "Cl2": {"Vzz_1e21_V_per_m2": 12.5, "asymmetry": 0.46, "Vzz_axis": "towards a neighbouring Ag", "isotope": "35Cl", "quadrupole_coupling_size_MHz": 24.6, "highest_NQR_line_MHz": 12.7}, "Cl3": {"Vzz_1e21_V_per_m2": -7.97, "asymmetry": 0.09, "Vzz_axis": "at 85° to its shortest bond (to Ag)", "isotope": "35Cl", "quadrupole_coupling_size_MHz": 15.7, "highest_NQR_line_MHz": 7.88}, "Cl4": {"Vzz_1e21_V_per_m2": 6.9, "asymmetry": 0.2, "Vzz_axis": "at 13° to its shortest bond (to Ag)", "isotope": "35Cl", "quadrupole_coupling_size_MHz": 13.6, "highest_NQR_line_MHz": 6.86}}}, "ground_state": {"method": "r²SCAN+rVV10", "program": "dft", "energy_above_hull_meV_per_atom": 39, "magnetic_order": "antiferromagnetic"}, "notes_on_the_results": {"notes": ["By Löwdin's projections, Cl1's p orbital along the axis of Vzz holds 1.69 electrons, and the two across it 1.90 each on average; Cl2's p orbital along the axis of Vzz holds 1.73 electrons, and the two across it 1.91 each on average; Cl3's p orbital along the axis of Vzz holds 1.92 electrons, and the two across it 1.80 each on average. These counts move charge from anions to cations, so they compare only between sites with like neighbours, and to about 0.03 electron. In our tests such counts followed large changes of a gradient, but not always those of about 10%.", "The remaining notes are on the crystal's structure and ground state.", "In r²SCAN+rVV10, a gap as narrow as this crystal's is often half the real one, or less."]}, "run_times": {"this_property": ["r²SCAN+rVV10 single point with electric field gradients (14 atoms, 288 k-points, spin-polarised): 4.0 min on 16 vCPUs (Intel Xeon).", "r²SCAN+rVV10 single point (14 atoms, 288 k-points, spin-polarised): 5.4 min on 16 vCPUs (Intel Xeon).", "Together these used 2.5 vCPU-hours."]}}